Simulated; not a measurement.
{"formula": "Sc5ZnAl4", "space_group": "P4/mmm", "property": "optical response and colour of a metal", "method": {"name": "r²SCAN", "program": "dft", "known_error": "In our tests on 21 metals, its reflectance near 633 nm missed the measured one by 4 percentage points in the median, but by 19 to 28 in copper, TiN and AuAl₂, and in an earlier test by 38 in VN."}, "notes": ["The spectrum is that of independent particles, without local fields or spin–orbit coupling. The free electrons' damping isn't calculated, but taken as 0.1 eV. The transitions between bands are smeared by 0.1 eV, and their lifetimes, which would smooth peaks and dips, are left out.", "A reflectance is a flat surface's at normal incidence, and the colour is that of its mirror reflection in daylight. They and ε are means over polarisations. The film is free-standing and has that mean ε, and the sunlight is AM1.5G. The sphere is far smaller than the wavelength, and a value for a range is a mean over photon energy.", "The lowest plasmon is taken as the first energy at which ε₁ rises through zero with an ε₂ under 2, or under 5 if that zero is sharp. The strongest peak of energy loss can lie far higher. Over 8 eV ε₁ often grazes zero, so the plasmon can be many eV wide, and another zero could have counted. Its energy hasn't been tested against measurement."], "values": {"unscreened_plasma_energy_of_free_electrons_eV": 3.24, "least_unscreened_plasma_energy_over_polarisations_eV": 2.26, "polarisation_of_plasmon_and_onset": "across c", "lowest_plasmon_eV": 14.29, "interband_onset_eV": null, "reflectance_percent": {"450 nm": 54, "550 nm": 59, "633 nm": 60, "650 nm": 60}, "permittivity_at_633_nm": {"ε1": -0.75, "ε2": 29}, "interband_ε2": {"0.5 eV": 17, "0.75 eV": 12, "1 eV": 16, "1.25 eV": 23, "1.5 eV": 33, "2 eV": 28, "3 eV": 14, "5 eV": 5.7}, "plasmonic_quality_−ε1/ε2_at_633_nm": 0.03, "colour_CIELAB": {"L*": 81, "a*": -1, "b*": 4, "C*": 4}, "sunlight_absorbed_by_an_opaque_piece_percent": 44, "daylight_through_a_10_nm_film_percent": 19, "width_of_hyperbolic_range_eV": 0.0, "absorption_of_a_small_sphere_in_water_um2_per_um3": {"400 to 700 nm": 14, "700 to 1350 nm": 3.3}, "mean_interband_ε2_from_800_to_2500_nm": 19}, "structure": {"cell": {"a": 3.352, "c": 16.939}, "sites": [["Sc", "1a", 0, 0, 0], ["Sc", "2g", 0, 0, 0.2004], ["Sc", "2g", 0, 0, 0.4036], ["Zn", "1d", 0.5, 0.5, 0.5], ["Al", "2h", 0.5, 0.5, 0.1], ["Al", "2h", 0.5, 0.5, 0.3021]], "relaxed_in": "r²SCAN", "starting_structure": "a calculated one from the Alexandria database"}, "ground_state": {"method": "r²SCAN", "program": "dft", "energy_above_hull_meV_per_atom": 3, "magnetic_order": "none"}, "notes_on_the_results": {"notes": ["The free electrons' plasma energy is 3.24 eV (3.6 across c and 2.3 along c). The plasmon is given for light polarised across c, where the crystal conducts best. That polarisation's ε₁ first rises through zero at 0.65 eV, but with an ε₂ of 15 that is too damped to count as a plasmon. The lowest zero that is sharp, or has little loss, is the plasmon at 14.29 eV.", "Up to 8 eV, the mean ε₂ of the transitions between bands has local peaks of 34 at 1.6 eV and 12 at 6.2 eV. For light polarised across c, the ε₂ of the transitions between bands is already over 1 at 0.3 eV, the lowest energy that is looked at, so no onset is given. A clear window, in which it stays under 1 just above the plasmon, is looked for only where the plasmon lies under 5 eV.", "Between 0.5 and 5 eV, a small sphere of it in water absorbs with its most prominent peak at 4.80 eV, where its cross-section for each volume is 77 μm² per μm³ and ε is −1.5 + 5.6i for the polarisation that absorbs most. The sphere's plasmon needs ε₁ near −3.5 and a small ε₂.", "From 0.65 eV to 0.72 eV, ε₁ is negative for one polarisation and positive for another. But to count as hyperbolic it has to be larger in size than ε₂ in both, and no such range is 0.05 eV wide. Within that stretch it comes nearest at 0.69 eV, where ε is 3.2 + 14i across c and −4.5 + 17i along c."]}, "run_times": {"this_property": ["r²SCAN single point with independent-particle optics (10 atoms, 324 k-points, 81 empty bands, k·p interpolation between the k-points): 15 min on 4 vCPUs (AMD EPYC)."]}}